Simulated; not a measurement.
{"formula": "La3NS3", "space_group": "Pnma", "property": "effective masses", "method": {"name": "r²SCAN without spin–orbit coupling or phonons, as the bare bands' conductivity masses, averaged over each edge's carriers at 300 K", "program": "The DFT code and BoltzTraP2 26.3.1", "known_error": "In our tests against HSE06 with spin–orbit coupling, r²SCAN's mean masses were 8% off for the electrons of 12 semiconductors and 13% off for the holes of nine, which were mostly too light."}, "notes": ["A carrier's mass is the harmonic mean over directions.", "The distance to the next band is the least at one k-point, among the states within 0.1 eV of the edge.", "Coordinates of k are in the reciprocal axes of the conventional cell.", "The remaining notes are on the crystal's structure and ground state.", "The gap in r²SCAN is typically 20 to 30% too narrow, by our tests."], "caution": "Some of these results are doubtful; see the notes after them.", "values": {"electron_mass_mₑ": 0.64, "electron_masses_by_direction_mₑ": {"along b": 0.49, "along c": 0.74, "along a": 0.77}, "electron_density_of_states_mass_mₑ": 0.64, "effective_density_of_conduction_states_at_300_K_per_cm3": 1.3e+19, "conduction_bottom_at": "Γ", "distance_to_the_next_conduction_band_eV": 0.38, "hole_mass_mₑ": 2.5, "hole_masses_by_direction_mₑ": {"along b": 1.5, "along a": 2.4, "along c": 9.6}, "hole_density_of_states_mass_mₑ": 4.7, "effective_density_of_valence_states_at_300_K_per_cm3": 2.6e+20, "valence_top_at": "near k = (0, 0.33, 0)", "distance_to_the_next_valence_band_eV": 0.0}, "structure": {"cell": {"a": 12.317, "b": 4.165, "c": 13.268}, "sites": [["La", "4c", 0.0364, 0.25, 0.1522], ["La", "4c", 0.0913, 0.25, 0.626], ["La", "4c", 0.226, 0.25, 0.8693], ["N", "4c", 0.0525, 0.25, 0.7978], ["S", "4c", 0.0751, 0.25, 0.3925], ["S", "4c", 0.2681, 0.25, 0.203], ["S", "4c", 0.3579, 0.25, 0.5003]], "relaxed_in": "r²SCAN", "starting_structure": "a calculated one from the Materials Project"}, "ground_state": {"method": "r²SCAN", "program": "dft", "energy_above_hull_meV_per_atom": 0, "magnetic_order": "none"}, "notes_on_the_results": {"notes": ["HSE06 puts the valence top at Γ, so the holes' masses may differ from these."]}, "run_times": {"this_property": ["r²SCAN single point with band energies, 6 runs (28 atoms, 20 k-points): from 16 s (bands at 24 k-points) to 73 s (bands at 320 k-points) on 16 vCPUs (AMD EPYC), summing to 4.5 min.", "r²SCAN single point with band energies (28 atoms, 20 k-points, bands at 1 k-point): 30 s on 4 vCPUs (AMD EPYC).", "BoltzTraP2, band interpolation and Boltzmann transport (28 atoms, 10 bands, 417 irreducible k-points): 15 s on 4 vCPUs (AMD EPYC).", "Together these used 76 vCPU-minutes."]}}